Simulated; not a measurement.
{"formula": "Ti5CoPd4", "space_group": "Pmm2", "property": "orbital make-up of the electronic states", "method": {"name": "r²SCAN, with Löwdin's projections of the states", "program": "our DFT code", "known_error": "In our tests on 61 crystals, our DFT code and VASP agreed within 0.05 eV on a centre and 1 point on a share nine times in ten, but another choice of orbitals often changes a share by 10 to 60% of itself, and typically moves a centre by 0.1 eV, or by 0.3 for an early metal's d and 0.7 for a metal's p."}, "notes": ["Our DFT code projects the states on free atoms' orbitals, made orthogonal by Löwdin's method, and our own script averages over energy, so counts and shares are approximate.", "A shell's centre is the mean energy of the middle 80% of its filled states, over all its element's atoms, and its marks are the means around their 10% and 90% points. Its count includes its share of the bonds, so a formally empty shell has one too.", "Energies are from the Fermi level, and states are counted down to −12 eV, or −17 for Ti 3d. A shell may have gaps between its marks, so its centre is a mean and needn't be a level. Weight in a distant band can pull a mark far out, and the centre too.", "Densities of states are of both spins, and are converged to about 5%, except beside narrow peaks and in dips. Those at the Fermi level are averaged over about 0.1 eV, so beside a steep edge they take in its tail.", "The rest of the states lies in shells that aren't named, such as most elements' outer s, or in no orbital, as between the atoms. Most metals' empty p shells aren't projected on, so their neighbours' counts and shares take in part of that weight.", "The remaining notes are on the crystal's structure and ground state.", "r²SCAN puts the magnetic metals Cr, Fe and Co too low in energy beside many of their compounds, so one that has been made can seem unstable, most of all where that element is among its competing phases.", "r²SCAN can give a metal moments that are too large, or that the real one lacks, and can choose the wrong order."], "caution": "The crystal's structure or ground state is in some doubt; see the notes after the results.", "structure": {"cell": {"a": 2.871, "b": 14.27, "c": 3.684}, "sites": [["Ti", "1a", 0, 0, 0], ["Ti", "2g", 0, 0.2026, 0.0002], ["Ti", "2g", 0, 0.4087, 0.9965], ["Co", "1d", 0.5, 0.5, 0.4886], ["Pd", "2h", 0.5, 0.1011, 0.5], ["Pd", "2h", 0.5, 0.3035, 0.5017]], "relaxed_in": "r²SCAN", "starting_structure": "a calculated one from the Alexandria database"}, "values": {"filled_shells": {"Ti 3d": {"electrons_per_atom": 2.8, "centre_eV": -1.86, "lower_mark_eV": -4.7, "upper_mark_eV": -0.2}, "Co 3d": {"electrons_per_atom": 7.8, "centre_eV": -2.19, "lower_mark_eV": -3.7, "upper_mark_eV": -0.9}, "Pd 4d": {"electrons_per_atom": 9.2, "centre_eV": -3.98, "lower_mark_eV": -5.1, "upper_mark_eV": -2.4}}, "states_at_the_fermi_level_per_eV_per_atom": 0.9, "mean_states_per_eV_per_atom_in_ranges_from_the_fermi_level": {"−1.5 to 0 eV": 0.85, "−0.3 to 0 eV": 0.87, "0 to 0.3 eV": 0.87, "0 to 1.5 eV": 1.09}, "shares_at_the_fermi_level_percent": {"Ti 3d": 69, "Pd 4d": 12, "Co 3d": 4, "the rest": 15}, "states_at_the_fermi_level_per_eV_per_atom_of_its_element": {"Ti 3d": 1.24, "Co 3d": 0.38, "Pd 4d": 0.27}}, "ground_state": {"method": "r²SCAN", "program": "our DFT code", "energy_above_hull_meV_per_atom": 60, "magnetic_order": "antiferromagnetic"}, "notes_on_the_results": {"notes": ["Within 1.5 eV of the Fermi level the density of states, per eV and atom and averaged over about 0.1 eV, is highest (1.33) at +0.75 eV. Within 1.5 eV of the Fermi level it is lowest (0.67) at −1.30 eV.", "The remaining notes are on the crystal's structure and ground state.", "The crystal's structure is within 0.1 Å of space group Pmmm.", "The crystal's relaxation began in space group P4/mmm with 10 atoms in the primitive cell, and didn't keep that symmetry.", "Against the structure on which the magnetic orders were first compared, the lowest one's relaxation strains the crystal by up to 12.6%."]}, "run_times": {"this_property": ["Our DFT code, r²SCAN single point with density of states (20 atoms, 180 k-points, 1,035-point k-mesh for the density of states, spin-polarised): 5.6 min on 16 vCPUs (AMD EPYC)."]}}